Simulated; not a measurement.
{"formula": "SnF4", "space_group": "I4_1/amd", "property": "refractive index and optical absorption", "method": {"name": "r²SCAN by independent particles, moved to HSE06's gap, without excitons, local fields, phonons or spin–orbit coupling", "program": "dft", "known_error": "In our tests on 54 crystals with direct gaps over 1.2 eV, it missed the refractive index measured below the gap by 3% on average, while Abbe numbers were about a quarter too high, and absorption near the edge was often only half the measured."}, "notes": ["The onsets rest on HSE06's gap, which is too narrow in such halides, and leave out excitons, which lower a real edge and so take back part of that error. In our tests on five, that gap lay from 1.5 eV under the measured edge of absorption to 0.3 above it.", "The remaining notes are on the crystal's structure and ground state.", "The gap of a halide in r²SCAN is typically 25 to 35% too narrow, by our tests."], "structure": {"origin_choice": 2, "cell": {"a": 6.36, "c": 5.83}, "sites": [["Sn", "4a", 0, 0.75, 0.125], ["F", "16h", 0, 0.0574, 0.1915]], "relaxed_in": "r²SCAN", "starting_structure": "a calculated one from the Open Quantum Materials Database"}, "values": {"refractive_index_at_long_wavelengths": 1.56, "electronic_permittivity": 2.42, "refractive_index_at_589_nm": 1.57, "refractive_index_at_589_nm_by_polarisation": {"across c": 1.58, "along c": 1.55}, "birefringence_at_long_wavelengths": 0.033, "birefringence_at_589_nm": 0.033, "abbe_number": 66, "onset_of_direct_absorption_at_1_per_μm_eV": 5.78, "onset_above_band_gap_eV": 0.05, "onset_of_direct_absorption_at_10_per_μm_eV": 6.69, "direct_absorption_at_589_nm_per_μm": 0, "efficiency_of_an_ideal_solar_cell_0.5_μm_thick_by_direct_absorption_percent": 0.0}, "ground_state": {"method": "r²SCAN", "program": "dft", "energy_above_hull_meV_per_atom": 7, "magnetic_order": "none"}, "notes_on_the_results": {"notes": ["Every transition is moved up by 1.35 eV, which makes the least direct gap 5.73 eV, as in HSE06. That is also its band gap.", "The transition across r²SCAN's least direct gap, at Γ, is allowed: its Kane energy 2|p|²/m is 1.51 eV, as a mean over polarisations (0.00 across c and 4.5 along c).", "Some polarisation reaches 1 per μm at 5.73 eV, and at 6.24 eV all of them do, a spread of 0.51 eV. By axis, it is first reached at 6.24 eV across c and 5.73 eV along c.", "Up to 13 eV, the mean ε₂, smoothed, has peaks of 1.3 at 8.1 eV, 1.3 at 8.6 eV, 1.5 at 10.6 eV and 1.5 at 11.6 eV.", "The remaining notes are on the crystal's structure and ground state.", "The crystal lies 7 meV per atom above another structure of this formula, a measured one (COD 1528582) in space group I4/mmm."]}, "run_times": {"this_property": ["HSE06 single point with band energies (10 atoms, 45 k-points, bands at 6 k-points): 14 s on 16 vCPUs (AMD EPYC).", "r²SCAN single point with independent-particle optics, 2 runs (10 atoms, 192 k-points): 6 s (1 k-point for the optics, 17 empty bands) and 67 s (28 empty bands) on 4 vCPUs (AMD EPYC).", "Together these used 8.6 vCPU-minutes."]}}